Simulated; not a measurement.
{"formula": "BaSrTi2N4", "space_group": "P4mm", "property": "band gap", "method": {"name": "HSE06, without phonons or spin–orbit coupling, but for the values that name the coupling", "program": "dft", "known_error": "In our tests on 150 semiconductors to which it gave 1 to 4 eV, HSE06 missed the measured gap by 0.3 eV on average, and was up to about 1 eV too narrow in ionic ones."}, "values": {"band_gap_eV": 1.86, "gap_type": "indirect", "valence_top_at": "M", "conduction_bottom_at": "Γ", "least_direct_gap_eV": 1.98, "least_direct_gap_at": "Z", "band_gap_with_spin_orbit_eV": 1.83}, "structure": {"cell": {"a": 3.935, "c": 7.887}, "sites": [["Ba", "1a", 0, 0, 0], ["Sr", "1b", 0.5, 0.5, 0.3329], ["Ti", "1a", 0, 0, 0.5777], ["Ti", "1b", 0.5, 0.5, 0.743], ["N", "1a", 0, 0, 0.3464], ["N", "1b", 0.5, 0.5, 0.973], ["N", "2c", 0.5, 0, 0.6579]], "relaxed_in": "r²SCAN", "starting_structure": "a calculated one from the Open Quantum Materials Database"}, "ground_state": {"method": "r²SCAN", "program": "dft", "energy_above_hull_meV_per_atom": 14, "band_gap_eV": 1.12, "magnetic_order": "none"}, "notes_on_the_results": {"notes": ["The gap with spin–orbit coupling is HSE06's, less the 0.03 eV that the coupling takes from the gap in r²SCAN on this structure."]}, "run_times": {"this_property": ["HSE06 single point with band energies (8 atoms, 128 k-points, bands at 1 k-point): 19 s on 16 vCPUs (AMD EPYC).", "r²SCAN+SOC single point with band energies (8 atoms, 64 k-points, with a search for the band edges over many further k-points): 20 s on 16 vCPUs (AMD EPYC).", "Together these used 10 vCPU-minutes.", "Of these, the runs added for a study of the band edges with spin–orbit coupling (methods run: r²SCAN+SOC) used 5.3 vCPU-minutes.", "A calculation may also rest on runs that weren't added for it."]}}